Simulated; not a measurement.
{"formula": "CaCuN", "space_group": "P4_2/mmc", "property": "point defect", "of": {"defect": "interstitial Cu"}, "method": {"name": "HSE06 supercell at one k-point, with the atoms held where r²SCAN left them after a search in PBEsol, and corrected for its size", "program": "VASP 6.6.1, with our DFT code for the band gap and the permittivities, and pydefect 0.10.1 for the correction"}, "notes": ["Where Cu has a partly filled d or f shell, its levels are less sure, since its structures and spins come from semilocal functionals, and a hybrid too can misplace such a shell.", "Only its likeliest places were calculated, so a lower one may have been missed. Only the nearest neighbours are listed, so longer bonds may be left out.", "A shallow level's depth isn't the hybrid's own, since the model takes its mass and permittivity from the study in r²SCAN."], "caution": "Some of these results are doubtful; see the notes after them.", "values": {"host_band_gap_eV": 1.38, "stable_charges": [1, 0], "transition_levels": [{"charges": "+1/0", "above_valence_band_eV": 1.37, "below_conduction_band_eV": 0.01, "kind": "shallow donor"}]}, "structure": {"cell": {"a": 3.667, "c": 6.755}, "sites": [["Ca", "2e", 0, 0, 0.25], ["Cu", "2b", 0.5, 0.5, 0], ["N", "2c", 0, 0.5, 0]], "relaxed_in": "r²SCAN", "starting_structure": "a calculated one from the Alexandria database"}, "ground_state": {"method": "r²SCAN", "program": "our DFT code", "energy_above_hull_meV_per_atom": 0, "magnetic_order": "none"}, "notes_on_the_results": {"notes": ["Charges from +3 to −1 were calculated, in a supercell of 48 atoms whose images lie 10.0 Å apart. There, at one mean-value k-point, away from Γ, VASP relaxed twelve defect structures with PBEsol, and then, with r²SCAN, the best at each charge that the defect held. A relaxation stops, often at its first step in the second functional, once it is predicted to gain under 4 meV more in the first or 8 meV in the second, and that gain is counted. One that runs out of steps may have up to 50 meV left. The size correction (after Kumagai and Oba) uses a static permittivity of 12.2 to 17.6 by axis, from our DFT code's perturbation theory with r²SCAN. That functional gives this crystal a direct gap of only 0.51 eV, so the permittivity is a rough one, from a coarse k-mesh that avoids the points of high symmetry.", "VASP then ran HSE06 on two of the defect's structures and on the perfect cell, with the atoms held. Those are the states that were stable in r²SCAN or might become so, with any other spin that lay lowest in PBEsol but that neither of the two could hold, and the hybrid hasn't tested any other charge. The valence-band top is the perfect cell's highest level, moved by r²SCAN's step from its k-point to the true top, and the gap of 1.4 eV is HSE06's by our DFT code.", "As the Fermi level rises through the gap, the defect's charge goes from +1 to 0. (+1/0) is shallow: no deeper state of its electron was found, and a hydrogen-like model with a calculated band mass of 0.25 free-electron masses binds it by roughly 0.014 eV. No negative state was found to be stable in the gap.", "Counting from the valence-band top, the study from r²SCAN's energies, in the same gap, has (+1/0) shallow, about 0.014 eV from the conduction-band bottom by a hydrogen-like model.", "At a charge of +1, it has 2 N at 1.97 Å, 2 Cu at 2.28 Å and 1 Ca at 2.39 Å.", "In HSE06 some of the charge is in a band at a charge of 0, so that state is left out.", "These further numbers aren't settled. A state at a charge of 0 isn't counted, since some of the charge is in a band. If it is counted, then by HSE06's own states, at +1 and 0, (+1/0) lies 0.32 eV inside the conduction band. The energy of so spread an electron depends on the cell. At its one k-point, the perfect crystal's lowest empty level lies 0.82 eV above the conduction-band bottom, and the electron gains up to 0.18 eV by exchange with itself.", "The remaining notes are on the crystal's structure and ground state.", "In r²SCAN, a gap as narrow as this crystal's is often half the real one, or less."], "on_the_method": {"known_error": "This sort of defect wasn't checked systematically, but donors' levels deeper than 0.1 eV were 0.3 eV from measured ones on average, and anion vacancies' 0.5 eV."}}, "run_times": {"this_property": ["Our DFT code, r²SCAN single point (6 atoms, 100 k-points): 5 s on 4 vCPUs (Intel Xeon).", "Our DFT code, HSE06 single point with band energies (6 atoms, 216 k-points, bands at 2 k-points): 54 s on 16 vCPUs (Intel Xeon).", "Our DFT code, r²SCAN single point with band energies (6 atoms, 216 k-points, bands at 4 k-points): 5 s on 4 vCPUs (Intel Xeon).", "Our DFT code, r²SCAN DFPT permittivity and Born charges with their ground state (6 atoms, 108 k-points): 2.1 min on 4 vCPUs (Intel Xeon).", "Our DFT code, r²SCAN DFPT Γ-point phonons with their ground state (6 atoms, 108 k-points): 4.4 min on 4 vCPUs (Intel Xeon).", "pydefect, finite-size charge corrections, 12 runs: 2 to 3 s each on 4 vCPUs, summing to 25 s.", "Its runs, timed or not, include those on the perfect crystal, and the semilocal search for the defect's structures."]}}